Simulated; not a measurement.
{"formula": "Cs2RbTl2Br7", "space_group": "I4/mmm", "property": "band gap", "method": {"name": "HSE06, without phonons or spin–orbit coupling, but for the values that name the coupling", "program": "dft", "known_error": "In our tests HSE06 closed several narrow gaps, of up to 0.3 eV, and an optical one of 0.75 eV. A zero can also be false where the real crystal has a lower symmetry."}, "notes": ["The calculation keeps the crystal's symmetry, so it could miss a gap that needs orbitals or charges to order, or atoms to pair."], "caution": "The crystal's structure or ground state is in some doubt; see the notes after the results.", "values": {"band_gap_eV": 0.0, "band_gap_with_spin_orbit_eV": 0.0}, "structure": {"cell": {"a": 5.676, "c": 29.353}, "sites": [["Cs", "4e", 0, 0, 0.18], ["Rb", "2a", 0, 0, 0], ["Tl", "4e", 0, 0, 0.3999], ["Br", "2b", 0, 0, 0.5], ["Br", "4e", 0, 0, 0.3008], ["Br", "8g", 0, 0.5, 0.0947]], "relaxed_in": "r²SCAN+rVV10", "starting_structure": "a calculated one from the Alexandria database"}, "ground_state": {"method": "r²SCAN+rVV10", "program": "dft", "energy_above_hull_meV_per_atom": 52, "band_gap_eV": 0.0, "band_gap_with_spin_orbit_eV": 0.0, "magnetic_order": "none"}, "notes_on_the_results": {"notes": ["When HSE06 is made self-consistent with spin–orbit coupling, there is still no gap.", "The remaining notes are on the crystal's structure and ground state.", "In our runs, under 1% of the halogen-rich crystals that began from a measured structure were metals without moments. So the real crystal may distort, split its valences or take moments, and have a gap, though HSE06 seldom opened one in such a metal's own structure."]}, "run_times": {"this_property": ["HSE06 single point with band energies (12 atoms, 49 k-points, bands at 4 k-points): 41 s on 16 vCPUs (Intel Xeon).", "r²SCAN+SOC single point with band energies (12 atoms, 64 k-points, with a search for the band edges over many further k-points): 51 s on 16 vCPUs (Intel Xeon).", "HSE06+SOC single point with band energies (12 atoms, 49 k-points, bands at 3 k-points): 2.6 min on 32 vCPUs (Intel Xeon).", "r²SCAN single point, 2 runs (12 atoms): 7 s (25 k-points) and 18 s (243 k-points) on 4 vCPUs (Intel Xeon).", "r²SCAN single point with band energies (12 atoms, 100 k-points, bands at 60 k-points): 9 s on 16 vCPUs (Intel Xeon).", "Together these used 1.9 vCPU-hours."]}}